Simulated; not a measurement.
{"formula": "AgPSe", "space_group": "Pnma", "property": "electric field gradients and quadrupole couplings", "method": {"name": "r²SCAN", "program": "dft", "known_error": "In our tests on 74 crystals, 83 quadrupole couplings of various elements lay typically 10% from the measured ones, and within 25% four times in five, though small ones can be far off."}, "notes": ["The gradients are for atoms at rest. Vzz is the tensor's principal value of largest size.", "The remaining notes are on the crystal's structure and ground state.", "r²SCAN puts Cu's and Ag's filled d levels too high, so such a compound's gap is typically 0.6 to 1.1 eV too narrow, and can close."], "caution": "Some of these results are doubtful; see the notes after them.", "structure": {"cell": {"a": 12.416, "b": 3.653, "c": 6.034}, "sites": [["Ag", "4c", 0.1395, 0.25, 0.0974], ["P", "4c", 0.003, 0.25, 0.38], ["Se", "4c", 0.3391, 0.25, 0.274]], "relaxed_in": "r²SCAN", "starting_structure": "a calculated one from the Alexandria database"}, "values": {"sites": {"Ag": {"Vzz_1e21_V_per_m2": -8.41, "asymmetry": 0.3, "Vzz_axis": "at 15° to its shortest bond (to P)"}, "P": {"Vzz_1e21_V_per_m2": -7.55, "asymmetry": 0.07}, "Se": {"Vzz_1e21_V_per_m2": 40.8, "asymmetry": 0.35}}}, "ground_state": {"method": "r²SCAN", "program": "dft", "energy_above_hull_meV_per_atom": 62, "magnetic_order": "none"}, "notes_on_the_results": {"notes": ["By Löwdin's projections, Ag's d orbitals hold 9.85 electrons, and dxy + dx²−y² − (dxz + dyz)/2 − dz² is +0.05, with z along the axis of Vzz. These counts move charge from anions to cations, so they compare only between sites with like neighbours, and to about 0.03 electron. A positive imbalance makes Vzz more positive, but uneven p orbitals, which aren't counted, often outweigh it.", "At P and Se, a coarser mesh of k-points may change the gradient by up to a quarter, or by 0.04 × 10²¹ V/m² where it is small."]}, "run_times": {"this_property": ["r²SCAN single point with electric field gradients, 2 runs (12 atoms): 9 s (324 k-points) and 18 s (704 k-points) on 16 vCPUs.", "r²SCAN single point (12 atoms, 324 k-points): 14 s on 16 vCPUs (AMD EPYC).", "Together these used 11 vCPU-minutes."]}}